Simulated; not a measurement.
{"formula": "La2Rh9B6", "space_group": "P6/mmm", "property": "plasma frequency and Fermi velocity", "method": {"name": "r²SCAN", "program": "The DFT code and BoltzTraP2 26.3.1", "known_error": "In our tests on 28 metals, its plasma frequencies missed the measured ones by 13% in the median and were mostly too high, most of all in the magnets Fe and FeSn, at 1.7 and 2.6 times the measured."}, "notes": ["BoltzTraP2 interpolated the bands from 1224 irreducible k-points. The sums over the Fermi surface are at 300 K, without spin–orbit coupling. The plasma frequency is Drude's, unscreened. All electrons are taken to have one mean free path λ, which isn't calculated. Correlations that make electrons heavier are left out."], "values": {"plasma_frequency_eV": 3.19, "rms_fermi_velocity_1e5_m_per_s": 5.27, "resistivity_times_mean_free_path_1e-16_ohm_m2": 28.1, "lowest_plasma_frequency_eV": 3.02, "highest_plasma_frequency_eV": 3.51, "resistivity_times_mean_free_path_along_best_axis_1e-16_ohm_m2": 26.6, "resistivity_times_mean_free_path_along_worst_axis_1e-16_ohm_m2": 28.9}, "structure": {"cell": {"a": 5.655, "c": 8.514}, "sites": [["La", "2e", 0, 0, 0.2141], ["Rh", "3f", 0.5, 0, 0], ["Rh", "6i", 0.5, 0, 0.3369], ["B", "2d", "1/3", "2/3", 0.5], ["B", "4h", "1/3", "2/3", 0.1662]], "relaxed_in": "r²SCAN", "starting_structure": "a calculated one from the Materials Project"}, "ground_state": {"method": "r²SCAN", "program": "dft", "energy_above_hull_meV_per_atom": 0, "magnetic_order": "none"}, "notes_on_the_results": {"notes": ["The plasma frequency is 3.02 eV in the ab plane and 3.51 along c, with a root mean square of 3.19. On their own k-mesh, these sums have 0.19 states per eV and atom at the Fermi level.", "The resistivity times λ is 28.9 × 10⁻¹⁶ Ω m² in the ab plane and 26.6 along c, with a harmonic mean of 28.1."]}, "run_times": {"this_property": ["r²SCAN single point with band energies, 10 runs (17 atoms, 245 k-points): from 6 s (bands at 40 k-points) to 48 s (bands at 320 k-points) on 16 vCPUs, summing to 4.2 min.", "BoltzTraP2, band interpolation and Boltzmann transport, 5 runs (17 atoms, 9 bands): from 6 s (40 irreducible k-points) to 17 s (1,224 irreducible k-points) on 4 vCPUs (AMD EPYC), summing to 43 s.", "Together these used 70 vCPU-minutes."]}}